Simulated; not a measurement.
{"title": "A matched pair for the selective deposition of HfO₂: Hf(OtBu)₄, with no inhibitor, on Cu(111) and on HfO₂", "precursor": "Hf(OtBu)₄ [tetrakis(tert-butoxo)hafnium]", "series": ["Selective deposition: Hf(OtBu)₄ [tetrakis(tert-butoxo)hafnium], with no inhibitor, on two surfaces. The first is each member in turn, and the second is amorphous HfO₂ with 6.7 OH per nm²", "Selective deposition: each precursor, with no inhibitor, on two surfaces. The first is bare Cu(111), and the second is amorphous HfO₂ with 6.7 OH per nm²", "Selective deposition: Hf(OtBu)₄ [tetrakis(tert-butoxo)hafnium], with no inhibitor, on two surfaces. The first is bare Cu(111), and the second is each member in turn"], "method": "Plane-wave PAW DFT, on periodic slabs. Learned potentials quenched any glass and proposed the poses and paths, and r²SCAN+rVV10 refined the lowest, so it gives the structures, bond lengths and charges. The other functionals' energies are single points on those structures, with hybrids only where the slab has a gap. A lower pose or path may exist, and only a few sorts of first reaction were searched.", "known_errors": "Such calculations failed our test of whether they predict a measured selectivity. A kinetic rule, which we fixed beforehand, turned their energies into a call of growth on one surface, on the other, or with no selectivity. It was right for 22 of 50 published cases (44%), where always saying “no selectivity” is right for 25. Of the 25 selective cases it got 6 and had 3 backwards, and it called 9 of the other 25 selective. Where all the functionals agreed it was right for 19 of 38. On 24 further cases it got 11, as does that same guess. This tests the slabs, the energies and that rule together, and says nothing of any one energy's accuracy. The simpler comparisons of rates that are given here weren't tested themselves, and neither they nor the methods' agreement should be read as a forecast of whether or where a film grows. Each surface is one small, ideal patch, which is taken to stay as it is. A rate is that of the most reactive site that was found, however scarce, so a face with few such sites can seem as reactive as one with many. Steps, grain boundaries, dirt, later reactions, the precursor's decomposition in the gas and the growth of nuclei are left out, so a ratio of first steps' rates isn't a film's selectivity. This method's transition states missed our check against measurements: r²SCAN+rVV10 put 18 of 19, mostly of small molecules on silicon and metals, lower against the gas than experiments do, and was off by 0.38 eV on average (76% of their mean size, or 3.7 decades in a rate at 250 °C), and rev-vdW-DF2 by 0.30 eV (59%). A second check judged r²SCAN+rVV10's mean errors by pass marks that we fixed beforehand. Its measurements are mostly of small molecules, and its desorptions mostly of weakly bound ones, near 200 K. The 55 free-energy barriers to desorption from metals were 22% off, mostly too high, which passes, but is no better than guessing one value for all (rev-vdW-DF2 was 30% off, mostly too low, and misses). Without Au and Ag r²SCAN+rVV10's error is 32%, which would miss. The 31 on bare oxides and graphite were 18% off, which passes (rev-vdW-DF2 was 29% off, and misses). The 20 prefactors of desorption were 1.5 decades off, mostly too high, which only just passes, but is no better than guessing one value for all. The 16 free-energy barriers to a first reaction on metals were 26% off, mostly too low, which misses (rev-vdW-DF2 was 26% off, mostly too low, and misses). The 14 free-energy barriers to a layer's decomposition on metals were 51% off, mostly too high, which misses, and is no better than guessing one value for all (rev-vdW-DF2 was 50% off, and misses). The worst was four times too high, in a perfect layer that left its fragments no free site, and 3 more layers gave no value. The 10 chances that a precursor reacts at a collision were 4.2 decades off, too high in 8, which misses, and is no better than guessing one value for all (rev-vdW-DF2 was 4.0 decades off, too high in 8, and misses). About half of those references are our estimates from the dose that saturates a face, whereas the calculation is for its best site. The 12 chances that H₂ or CH₄ reacts at a collision with a metal were 1.6 decades off, too high in 12, which passes (rev-vdW-DF2 was 1.0 decades off, too high in 10, and passes). The 43 full layers' densities were 27% off, which misses. On metals the outcome was right for 42 of 43 molecules that react on heating, and 18 of 27 that leave whole, which misses. Another 5 of its slowest cases hadn't ended. No rate was checked for a precursor of Mo, Ru or Hf, on a native oxide, or for any precursor on a layer.", "definitions": "Energies are electronic ones, in eV, with no zero-point term. A binding energy, a top and a reaction energy count from the surface and the molecule apart, and are negative where they lie lower. A reaction's top is its highest saddle, or what stands in for one, and its products may lie higher still. Its barrier is that top above the whole molecule's bound state, as it's given. No barrier was searched between that state and the gas or a path's start, so the desorption barrier is taken as the binding's size. A reaction's values are those of the site where its path was followed, and its product may lie lower at another. A table of the fastest reaction's rates takes each method's own fastest at each temperature. A star marks what is bound to the surface, and ·H a molecule or ligand that has taken up a hydrogen.", "rates": {"about": "Rates are by transition-state theory, from each named method's energies on r²SCAN+rVV10's structures, with a value for each temperature. The spread is the range of the methods' logarithms. rev-vdW-DF2 and optB88-vdW are close kin, so their agreement shows little. Gases are ideal, with their translation, rigid rotation, symmetry number and spin. Calculated vibrations are r²SCAN+rVV10's harmonic ones, of the whole molecule and of the surface's light atoms that it engages. A small imaginary one counts as real, and any under 50 cm⁻¹ is raised to that. Estimated vibrations come from a rule of ours, which turns a gas's rigid motions into soft vibrations and is fitted to calculated ones, so their prefactors are only typical ones. On 919 calculated states, most of them outside that fit, it misses the free energy's thermal part by 12% on average (about 13-fold in a rate at 280 °C), and by far more with bulky ligands, so it's shifted to match a like calculated state where there is one. Every site is taken to cover 0.2 nm², to match the calculated one, to ignore its neighbours and to trap each molecule that strikes it while it's empty. Desorption follows from that by detailed balance. “At once” marks a constant over kT/h, about 10¹³ s⁻¹, where this theory fails and no spread is given. A reaction's rate is how fast an unreacted site is converted for good, if that were its only reaction. A product can fall back until its by-product leaves, or until a further step uses it up, which is assumed to take a second. Only the time that a site spends unreacted is counted, so a rate can exceed that step's. An H atom that splits off an arriving molecule on a metal is assumed not to return. The rate includes the wait for a molecule, so it can't exceed the collisions, and methods that all reach that limit may still differ on the barrier. Tunnelling, other conformers and a weakly bound molecule's free gliding are left out, so the spread isn't the whole error. These are single steps on an ideal face, and not rates of growth.", "celsius": [150, 250, 350], "pressures_Pa": {"precursor": 10}}, "surfaces": {"Cu(111)": {"is": "bare Cu(111)", "work_function_eV": {"r²SCAN+rVV10": 4.94}}, "HfO₂": {"is": "amorphous HfO₂ with 6.7 OH per nm²", "note": "This is one patch of 1.2 nm² of one glass, whose sites differ from each other and from other patches'.", "slab's_band_edges_from_the_vacuum_eV": {"r²SCAN+rVV10": {"highest_filled": -5.68, "lowest_empty": -1.39}, "HSE06-D3(BJ)": {"highest_filled": -6.37, "lowest_empty": -1.07}}}}, "precursor_on_the_clean_surfaces": {"Cu(111)": {"cell": "1.48 nm², 108 atoms before the gas, 3×3 k-points and 540 eV", "whole_molecule": {"held_by": "4 bonds between its Hf and the face's Cu and 2 bonds between its O and the face's Cu", "shortest_distances_Å": {"its Hf to the face's Cu": 2.94, "its O to the face's Cu": 2.05}, "its_most_stretched_bond": "Hf–O, by 10%", "bader_charge_of_the_bound_molecule_e": -0.1, "binding_energy_eV": {"r²SCAN+rVV10": -1.62, "rev-vdW-DF2": -0.87, "optB88-vdW": -1.29, "spread": "0.75 eV (46%)"}, "vibrations": "calculated", "desorption": {"log10_prefactor_per_second_at_250_C": 22.0, "log10_rate_constant_per_second": {"r²SCAN+rVV10": [2.8, 6.5, 8.9], "rev-vdW-DF2": [11.7, "at once", "at once"], "optB88-vdW": [6.7, 9.7, 11.6], "spread": [8.9, null, null]}}}, "fastest_reaction_by_r²SCAN+rVV10_at_250_C": {"equation": "Hf(OtBu)₄ → Hf(OtBu)₃* + OtBu*", "doubts": ["Some of these results are doubtful; see the notes after them."], "sort": "scission of its Hf–OtBu bond", "lengths_at_its_top_Å": {"Hf–O, parting": 3.09}, "bader_charge_of_the_gas's_atoms_at_its_end_e": -0.12, "barrier_eV": {"r²SCAN+rVV10": 0.59, "rev-vdW-DF2": 0.52, "optB88-vdW": 0.53, "spread": "0.07 eV (12%)"}, "top_eV": {"r²SCAN+rVV10": -1.03, "rev-vdW-DF2": -0.35, "optB88-vdW": -0.76, "spread": "0.68 eV (66%)"}, "reaction_energy_eV": {"r²SCAN+rVV10": -1.97, "rev-vdW-DF2": -1.26, "optB88-vdW": -1.66, "spread": "0.71 eV (36%)"}, "vibrations": "calculated", "log10_prefactor_per_second_at_250_C": 13.8, "notes_on_the_results": {"doubts": ["By r²SCAN+rVV10 at 250 °C its product mostly falls back, so its rate rests on the assumed further step, and would be higher if that is quicker, as when its parts move apart on the metal or one of them desorbs.", "On its path the molecule comes near its periodic image, so the values include that contact.", "Its reaction energy is that of a lower form of the product, to which no way was calculated."]}}, "log10_rate_of_the_fastest_reaction_per_site_per_second": {"r²SCAN+rVV10": [4.1, 3.0, 0.1], "rev-vdW-DF2": [-1.0, -3.8, -5.7], "optB88-vdW": [3.6, 0.0, -2.5], "spread": [5.1, 6.8, 5.8]}, "other_reactions": [{"equation": "Hf(OtBu)₄ → C₁₆H₃₅HfO₄* + H*, by C–H scission", "doubts": ["Some of these results are doubtful; see the notes after them."], "r²SCAN+rVV10": {"top_eV": -0.35, "reaction_energy_eV": -1.03}, "notes_on_the_results": {"doubts": ["Its reaction energy is that of a lower form of the product, to which no way was calculated."]}}]}, "HfO₂": {"cell": "2.39 nm², 210 atoms before the gas, 1×1 k-points and 540 eV", "whole_molecule": {"held_by": "2 bonds between its Hf and the face's O, 1 bond between its O and the face's Hf and 3 hydrogen bonds between its O and the face's H", "shortest_distances_Å": {"its Hf to the face's O": 2.16, "its O to the face's Hf": 2.27, "its O to the face's H": 1.61}, "its_most_stretched_bond": "Hf–O, by 17%", "bader_charge_of_the_bound_molecule_e": 0.02, "binding_energy_eV": {"r²SCAN+rVV10": -2.5, "rev-vdW-DF2": -1.85, "optB88-vdW": -2.44, "HSE06-D3(BJ)": -2.52, "ωB97M-V": -2.71, "spread": "0.86 eV (34%)"}, "vibrations": "calculated", "desorption": {"log10_prefactor_per_second_at_250_C": 25.4, "log10_rate_constant_per_second": {"r²SCAN+rVV10": [-3.1, 2.4, 6.1], "rev-vdW-DF2": [4.8, 8.7, 11.4], "optB88-vdW": [-2.4, 3.0, 6.5], "HSE06-D3(BJ)": [-3.2, 2.3, 6.0], "ωB97M-V": [-5.5, 0.4, 4.4], "spread": [10.3, 8.3, 7.0]}}}, "fastest_reaction_by_r²SCAN+rVV10_at_250_C": {"equation": "O–H* + Hf(OtBu)₄ → O–Hf(OtBu)₃* + tBuOH", "sort": "exchange of its OtBu with the face's O–H", "lengths_at_its_top_Å": {"O–H, parting": 1.21, "H–O, forming": 1.22, "Hf–O, forming": 2.18}, "barrier_eV": {"r²SCAN+rVV10": 0.43, "rev-vdW-DF2": 0.34, "optB88-vdW": 0.39, "HSE06-D3(BJ)": 0.38, "ωB97M-V": 0.58, "spread": "0.24 eV (56%)"}, "top_eV": {"r²SCAN+rVV10": -2.08, "rev-vdW-DF2": -1.5, "optB88-vdW": -2.05, "HSE06-D3(BJ)": -2.13, "ωB97M-V": -2.12, "spread": "0.63 eV (30%)"}, "reaction_energy_with_the_by_product_in_the_gas_eV": {"r²SCAN+rVV10": -1.41, "rev-vdW-DF2": -1.07, "optB88-vdW": -1.36, "HSE06-D3(BJ)": -1.52, "ωB97M-V": -1.38, "spread": "0.45 eV (32%)"}, "desorption_barrier_of_the_by_product_eV": {"r²SCAN+rVV10": 0.82, "rev-vdW-DF2": 0.6, "optB88-vdW": 0.87, "HSE06-D3(BJ)": 0.81, "ωB97M-V": 0.93, "spread": "0.33 eV (40%)"}, "vibrations": "calculated", "log10_prefactor_per_second_at_250_C": 13.3, "notes_on_the_results": {"doubts": ["A neighbouring proton served, and at the path's end its group hasn't got the reacting group's own in return."]}}, "log10_rate_of_the_fastest_reaction_per_site_per_second": {"r²SCAN+rVV10": [4.1, 4.0, 4.0], "rev-vdW-DF2": [4.1, 4.0, 3.7], "optB88-vdW": [4.1, 4.0, 4.0], "HSE06-D3(BJ)": [4.1, 4.0, 4.0], "ωB97M-V": [4.1, 4.0, 4.0], "spread": [0.0, 0.0, 0.3]}, "other_reactions": [{"equation": "Hf(OtBu)₄ → Hf(OtBu)₃* + OtBu*", "doubts": ["Its top is the highest structure on the lowest way through all that DFT's search calculated, and may be no true saddle.", "Some of these results are doubtful; see the notes after them."], "r²SCAN+rVV10": {"top_eV": -1.57, "reaction_energy_eV": -1.97}, "notes_on_the_results": {"doubts": ["At 250 °C its product mostly falls back.", "Its reaction energy is that of a lower form of the product, to which no way was calculated."]}}]}}, "comparison": {"about": "These are calculated steps on ideal slabs, and no forecast of whether or where a film grows, even where the methods agree. A rule that we built on such steps called 22 of 50 published cases of selective deposition rightly (44%), where always saying “no selectivity” gets 25. What follows comes from the same states as the rates above. The precursor's uptake is how often an empty site gains it for at least a second. Where the bound molecule stays that long, every collision is assumed to count, less any that a calculated saddle before that state turns back. Otherwise it's the collisions times the chance of its likeliest reaction that leaves its central atom there. It has a range where a product can fall back or carry that atom off, or where the whole molecule, if it ignored its neighbours, would fill most sites but leaves within a second, as the further step that uses that state up takes a second or no time. Where r²SCAN+rVV10 has a by-product leave within that second, its calculated exit is the further step, and gives no range.", "log10_of_the_precursor's_uptake_on_Cu(111)_over_that_on_HfO₂": {"r²SCAN+rVV10": [0.0, -1.0, "-3.9 to -0.2"], "rev-vdW-DF2": [-5.1, "-7.8 to -4.9", "-9.4 to -5.1"], "optB88-vdW": [-0.5, "-4.0 to -1.0", "-6.5 to -2.1"], "spread": [5.1, 6.8, 5.5]}, "at_250_C": "By r²SCAN+rVV10, on Cu(111) the precursor is taken up by reacting (Hf(OtBu)₄ → Hf(OtBu)₃* + OtBu*), at about 10^3 s⁻¹. On HfO₂ the precursor is taken up by reacting (O–H* + Hf(OtBu)₄ → O–Hf(OtBu)₃* + tBuOH), at about 10^4 s⁻¹. Its calculated uptake is at least tenfold faster on HfO₂ by all 3 methods. It's over 1 s⁻¹ on both by r²SCAN+rVV10 and optB88-vdW."}, "run_times": {"about": "Measured hours of all the calculations that this pair draws on, most of which other records share. A card is a GPU.", "programs": ["dft", "dft", "PET-MAD-S 1.6.0", "dft-python", "simple-dftd3 1.7"], "r²SCAN+rVV10": {"core_hours": 3294.75}, "rev-vdW-DF2": {"core_hours": 114.71}, "optB88-vdW": {"core_hours": 145.5}, "HSE06-D3(BJ)": {"core_hours": 0.1, "card_hours": 0.17}, "ωB97M-V": {"core_hours": 0.22, "card_hours": 0.57}, "searches, and other runs": {"core_hours": 520.58, "card_hours": 0.13}}}